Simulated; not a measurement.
{"formula": "VO(HPO4)·2H2O", "space_group": "P2_1/c", "property": "altermagnetism and spin splitting", "method": {"name": "r²SCAN+U+rVV10 (U = 1 eV on V)", "program": "dft", "known_error": "Its classing of a given order agreed with a second analysis for all 137 antiferromagnets in our tests, so it is as sure as the calculated order and structure."}, "notes": ["The remaining notes are on the crystal's structure and ground state.", "r²SCAN+U+rVV10 can choose the wrong magnetic order, or give one to a crystal that really has none.", "A U can give moments to a compound with one d electron that really has none, as it does the metal SrVO₃, and VO₂, whose ions really pair."], "structure": {"cell": {"a": 7.401, "b": 7.201, "c": 9.448, "beta": 94.39}, "sites": [["V", "4e", 0.024, 0.1405, 0.2539], ["H", "4e", 0.1833, 0.0146, 0.0413], ["H", "4e", 0.337, 0.0232, 0.1685], ["H", "4e", 0.3596, 0.0182, 0.7463], ["H", "4e", 0.4807, 0.6697, 0.8882], ["H", "4e", 0.447, 0.1744, 0.8481], ["P", "4e", 0.2264, 0.6516, 0.988], ["O", "4e", 0.0636, 0.1407, 0.7879], ["O", "4e", 0.1217, 0.6785, 0.428], ["O", "4e", 0.1781, 0.475, 0.9067], ["O", "4e", 0.2049, 0.6338, 0.1471], ["O", "4e", 0.226, 0.0853, 0.1265], ["O", "4e", 0.4353, 0.6939, 0.983], ["O", "4e", 0.4703, 0.0902, 0.7712]], "relaxed_in": "r²SCAN+U+rVV10 (U = 1 eV on V)", "starting_structure": "a measured one from the Crystallography Open Database"}, "values": {"is_altermagnet": false, "largest_spin_moment_within_a_sphere_μB": 0.73, "best_other_order_less_best_altermagnet_meV_per_magnetic_atom": -1.8}, "ground_state": {"method": "r²SCAN+U+rVV10", "program": "dft", "energy_above_hull_meV_per_atom": 0, "magnetic_order": "antiferromagnetic"}, "notes_on_the_results": {"notes": ["In the calculated order, spins are parallel out to 3.62 Å, and opposed in all of the V–V pairs at 4.98 Å and in all at 5.11 Å. The real crystal's pattern can be another.", "It isn't an altermagnet, since an inversion takes one spin's atoms to the other's, which makes the two spins' bands the same at every k-point. Of the orders that were searched, the best altermagnet lies 1.8 meV per V higher. That compares the best order of each sort on the structure and k-points of the search's rougher runs, and so leaves out what each gains by relaxing.", "The remaining notes are on the crystal's structure and ground state.", "Its volume ends 6% smaller than in the measured structure from which it began. The calculation leaves out thermal and zero-point expansion."]}}